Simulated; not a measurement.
{"formula": "LaY5Al4", "space_group": "P4/mmm", "property": "optical response and colour of a metal", "method": {"name": "r²SCAN", "program": "dft", "known_error": "In our tests on 21 metals, its reflectance near 633 nm missed the measured one by 4 percentage points in the median, but by 19 to 28 in copper, TiN and AuAl₂, and in an earlier test by 38 in VN."}, "notes": ["The spectrum is that of independent particles, without local fields or spin–orbit coupling. The free electrons' damping isn't calculated, but taken as 0.1 eV. The transitions between bands are smeared by 0.1 eV, and their lifetimes, which would smooth peaks and dips, are left out.", "A reflectance is a flat surface's at normal incidence, and the colour is that of its mirror reflection in daylight. They and ε are means over polarisations. The film is free-standing and has that mean ε, and the sunlight is AM1.5G. The sphere is far smaller than the wavelength, and a value for a range is a mean over photon energy.", "r²SCAN misplaces the f levels of La, so the transitions from or to them are unreliable.", "The lowest plasmon is taken as the first energy at which ε₁ rises through zero with an ε₂ under 2, or under 5 if that zero is sharp. The strongest peak of energy loss can lie far higher. Over 8 eV ε₁ often grazes zero, so the plasmon can be many eV wide, and another zero could have counted. Its energy hasn't been tested against measurement."], "structure": {"cell": {"a": 3.59, "c": 20.114}, "sites": [["La", "1a", 0, 0, 0], ["Y", "1d", 0.5, 0.5, 0.5], ["Y", "2h", 0.5, 0.5, 0.1387], ["Y", "2h", 0.5, 0.5, 0.3199], ["Al", "2g", 0, 0, 0.228], ["Al", "2g", 0, 0, 0.4098]], "relaxed_in": "r²SCAN", "starting_structure": "a calculated one from the Alexandria database"}, "values": {"unscreened_plasma_energy_of_free_electrons_eV": 2.81, "least_unscreened_plasma_energy_over_polarisations_eV": 2.03, "polarisation_of_plasmon_and_onset": "across c", "lowest_plasmon_eV": 12.86, "interband_onset_eV": null, "reflectance_percent": {"450 nm": 59, "550 nm": 61, "633 nm": 61, "650 nm": 61}, "permittivity_at_633_nm": {"ε1": -3.2, "ε2": 27}, "interband_ε2": {"0.5 eV": 42, "0.75 eV": 32, "1 eV": 32, "1.25 eV": 33, "1.5 eV": 35, "2 eV": 27, "3 eV": 14, "5 eV": 4.0}, "plasmonic_quality_−ε1/ε2_at_633_nm": 0.12, "colour_CIELAB": {"L*": 82, "a*": -1, "b*": 2, "C*": 2}, "sunlight_absorbed_by_an_opaque_piece_percent": 40, "daylight_through_a_10_nm_film_percent": 18, "width_of_hyperbolic_range_eV": 0.0, "absorption_of_a_small_sphere_in_water_um2_per_um3": {"400 to 700 nm": 14, "700 to 1350 nm": 3.8}, "mean_interband_ε2_from_800_to_2500_nm": 34}, "ground_state": {"method": "r²SCAN", "program": "dft", "energy_above_hull_meV_per_atom": 48, "magnetic_order": "none"}, "notes_on_the_results": {"notes": ["The free electrons' plasma energy is 2.81 eV (3.1 across c and 2.0 along c). The plasmon is given for light polarised across c, where the crystal conducts best. That polarisation's ε₁ first rises through zero at 0.63 eV, but with an ε₂ of 41 that is too damped to count as a plasmon. The lowest zero that is sharp, or has little loss, is the plasmon at 12.86 eV.", "Up to 8 eV, the mean ε₂ of the transitions between bands has a local peak of 5.1 at 6.7 eV. For light polarised across c, the ε₂ of the transitions between bands is already over 1 at 0.3 eV, the lowest energy that is looked at, so no onset is given. A clear window, in which it stays under 1 just above the plasmon, is looked for only where the plasmon lies under 5 eV.", "The absorption of a small sphere of it in water has no strong, clear peak between 0.5 and 5 eV, but rises to 133 μm² per μm³ by 5 eV. The sphere's plasmon needs ε₁ near −3.5 and a small ε₂.", "From 0.35 eV to 0.62 eV, ε₁ is negative for one polarisation and positive for another, and that is the widest of several such stretches. But to count as hyperbolic it has to be larger in size than ε₂ in both, and no such range is 0.05 eV wide. Within that stretch it comes nearest at 0.41 eV, where ε is −20 + 56i across c and 16 + 47i along c."]}, "run_times": {"this_property": ["r²SCAN single point with independent-particle optics (10 atoms, 288 k-points, 151 bands, k·p interpolation between the k-points): 1.9 min on 4 vCPUs (AMD EPYC)."]}}